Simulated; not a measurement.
{"formula": "Cs2AgSbCl6", "space_group": "Fm-3m", "property": "a calculation that gave no result", "of": "the paramagnet's gap, local moments and mass enhancement, from its d electrons' repulsion", "method": {"name": "DFT+DMFT, starting from the crystal as relaxed in r²SCAN+rVV10", "program": "Quantum ESPRESSO 7.5", "settings": {"double_counting": "following", "kelvin": 600, "anion_u": true}, "in_general": "Dynamical mean-field theory solves open d shells' density–density repulsion by quantum Monte Carlo, without magnetic order, spin–orbit coupling or correlations between atoms. It starts from DFT, with a fixed U lowering anions' p levels. U is from linear response (±0.5 eV), and J 70% of the atom's. Gaps are mostly within 1 eV of measurement (Fe₂O₃'s is nearly doubled), γ within about threefold. Some Mott insulators stay metallic. Its bands are r²SCAN's, or PBEsol's if that loop fails, lets a d count run away or loses a high spin. In our tests its gaps on r²SCAN's and PBEsol's bands differed by up to about 0.8 eV, either way. On r²SCAN's its γ was lower in 9 of 10 metals, typically by 15%, and so further below measurement in 8. On r²SCAN's bands over a third of the high-spin oxides of Mn, Fe and Co didn't settle, and so got no values. On PBEsol's, the fluoride MnF₂'s gap is 2 to 4 eV too narrow. Quantum ESPRESSO gives the bands and U. TRIQS gives the orbitals and lattice sums, and w2dynamics the Monte Carlo, which TRIQS repeats. Our own scripts run the loop, fit the self-energy, and derive gaps, masses and γ."}, "notes": ["Its times may leave out other runs that it had begun."], "structure": {"cell": {"a": 10.616}, "sites": [["Cs", "8c", 0.25, 0.25, 0.25], ["Ag", "4a", 0, 0, 0], ["Sb", "4b", 0.5, 0.5, 0.5], ["Cl", "24e", 0.2512, 0, 0]], "relaxed_in": "r²SCAN+rVV10", "starting_structure": "a measured one from the Crystallography Open Database"}, "notes_on_the_results": {"notes": ["In PBEsol without spin, the d shell of Ag has under 0.25 states in the nearest 1.5 eV of the filled bands or of the empty ones. That is this method's cut-off, so it finds no open shell to correlate."]}, "run_times": {"this_calculation": ["Quantum ESPRESSO, PBEsol ground state with its orbital projections (10 atoms): 18 s on 16 vCPUs (AMD EPYC)."]}}